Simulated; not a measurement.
{"formula": "LaMg6Cu6", "space_group": "Immm", "property": "plasma frequency and Fermi velocity", "method": {"name": "r²SCAN", "program": "The DFT code and BoltzTraP2 26.3.1", "known_error": "In our tests on 28 metals, its plasma frequencies missed the measured ones by 13% in the median and were mostly too high, most of all in the magnets Fe and FeSn, at 1.7 and 2.6 times the measured."}, "notes": ["BoltzTraP2 interpolated the bands from 2811 irreducible k-points. The sums over the Fermi surface are at 300 K, without spin–orbit coupling. The plasma frequency is Drude's, unscreened. All electrons are taken to have one mean free path λ, which isn't calculated. Correlations that make electrons heavier are left out."], "values": {"plasma_frequency_eV": 4.2, "rms_fermi_velocity_1e5_m_per_s": 4.88, "resistivity_times_mean_free_path_1e-16_ohm_m2": 14.6, "lowest_plasma_frequency_eV": 3.96, "highest_plasma_frequency_eV": 4.46, "resistivity_times_mean_free_path_along_best_axis_1e-16_ohm_m2": 13.1, "resistivity_times_mean_free_path_along_worst_axis_1e-16_ohm_m2": 16.2}, "structure": {"cell": {"a": 5.162, "b": 9.226, "c": 9.323}, "sites": [["La", "2a", 0, 0, 0], ["Mg", "4g", 0, 0.3407, 0], ["Mg", "4i", 0, 0, 0.3493], ["Mg", "4j", 0.5, 0, 0.196], ["Cu", "4h", 0, 0.2716, 0.5], ["Cu", "8k", 0.25, 0.25, 0.25]], "relaxed_in": "r²SCAN", "starting_structure": "a calculated one from the Alexandria database"}, "ground_state": {"method": "r²SCAN", "program": "dft", "energy_above_hull_meV_per_atom": 56, "magnetic_order": "none"}, "notes_on_the_results": {"notes": ["The plasma frequency is 4.46 eV along c, 4.16 along a and 3.96 along b, with a root mean square of 4.20. On their own k-mesh, these sums have 0.48 states per eV and atom at the Fermi level.", "The resistivity times λ is 13.1 × 10⁻¹⁶ Ω m² along c, 14.9 along a and 16.2 along b, with a harmonic mean of 14.6."]}, "run_times": {"this_property": ["r²SCAN single point with band energies, 12 runs (13 atoms, 256 k-points): from 15 s (bands at 176 k-points) to 49 s (bands at 937 k-points) on 16 vCPUs, summing to 5.7 min.", "BoltzTraP2, band interpolation and Boltzmann transport, 5 runs (13 atoms, 7 bands): from 3 s (59 irreducible k-points) to 45 s (2,811 irreducible k-points) on 4 vCPUs (Intel Xeon), summing to 68 s.", "Together these used 95 vCPU-minutes."]}}